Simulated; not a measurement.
{"material": "amorphous Al₀.₆Nd₀.₄O₁.₀₉N₀.₂₇ on GaN", "family": "amorphous insulators on GaN and silicon carbide", "design": {"channel": "GaN", "host": "Al", "guest": "Nd", "share": 0.4, "nitrogen": 0.2}, "what": "one cell of amorphous Al₀.₆Nd₀.₄O₁.₀₉N₀.₂₇", "formula": "Al28Nd19N13O51", "method": "Quenched from the melt with the learned potential PET-MAD, which also gave the vibrations, and relaxed with its cell in r²SCAN (our DFT code). The gap with vibrations is from one snapshot, so its difference from the gap at rest is noisy. A gap is at Γ. It passes over one filled level for every 20 anions, and up to as many empty ones that are spread over fewer than ten atoms. The optical permittivity is from r²SCAN in VASP.", "check_against_measurements": {"summary": "Barriers for holes were compared with 18 photoemission values from three groups, mostly of simple oxides on GaN. A change of insulator within one group's values was 0.63 eV off, against 1.03 eV for predicting no change, but among the metal oxides alone it was hardly better than predicting no change. Barriers for electrons failed the same check (1.6 eV off, no better than no change), and oxynitrides, the interface's own dipole and the other properties are unchecked.", "properties": {"barrier for holes": {"bar": "missed, with an error in a change of 0.63 eV, where 0.5 was allowed and predicting no change gives 1.03", "least_change_taken_as_resolved": "0.65 eV"}}, "failed": {"barrier for electrons": "an error in a change of 1.63 eV, against a bar of 0.50 and 1.60 for predicting no change"}}, "known_limit": "Against 12 measured cases on GaN and SiC, ten of this method's conduction edges were within about 0.8 eV, as often high as low. MgO's was about 3 eV too low, and that of an oxide of Al and Ti 1.5 eV too high. So a change in the barrier for electrons between insulators was no better than predicting none. Where our DFT code holds a lanthanide's 4f shell in the core, it uses pslibrary's PAW files with an added f projector. That projector was set by agreement with VASP, so a repeat in VASP isn't wholly independent.", "caveats": ["The learned potential treated Nd as La. DFT has Nd with its 4f shell in the core, so the edges leave out any 4f levels.", "By our own rule, a cell is partly crystallised if its cations' strongest Bragg peak is over half a perfect crystal's. Glassy ones have 0.15 to 0.4 of it, and some lie between.", "The hybrid's gaps of these glasses can miss those of real films by about 2 eV either way. Silica's is 9.9 eV against a measured 8.9 (Afanas'ev and Stesmans, 2000), and MgO's barriers on GaN are 2.3 eV for holes and 0.1 for electrons, against a measured 1.2 and 2.8 (Supardan and colleagues, 2019)."], "quench_ps": 14.1, "partly_crystallised": false, "density_g_cm3": 4.827, "optical_permittivity_zz": 3.682, "gap_ev": {"r2scan": 3.454, "hse06": 4.279, "dielectric_dependent_pbe0": 5.182, "dielectric_dependent_pbe0_with_vibrations": 4.935}, "cations": {"Al": {"anions_around": 4.036, "median_bond_angstrom": 1.806}, "Nd": {"anions_around": 6.579, "median_bond_angstrom": 2.432}}, "largest_force_left_ev_angstrom": 0.031, "structure_from_learned_potential": {"lattice_angstrom": [[11.677, 0.0, 0.0], [0.0, 11.677, 0.0], [0.0, 0.0, 11.677]], "sites_fractional": [["O", 0.3759, 0.7516, 0.5821], ["O", 0.8982, 0.3005, 0.5139], ["O", 0.9881, 0.7012, 0.1086], ["Al", 0.436, 0.6435, 0.67], ["O", 0.528, 0.3757, 0.4882], ["Nd", 0.3189, 0.0905, 0.6784], ["Al", 0.724, 0.8506, 0.8799], ["O", 0.9478, 0.5967, 0.9017], ["Nd", 0.7557, 0.6066, 0.1696], ["Nd", 0.0851, 0.8996, 0.1207], ["Nd", 0.4751, 0.4991, 0.3127], ["O", 0.1438, 0.6326, 0.6065], ["N", 0.5724, 0.8669, 0.897], ["N", 0.135, 0.2901, 0.3682], ["O", 0.0962, 0.0268, 0.2924], ["Nd", 0.7501, 0.9399, 0.6172], ["Al", 0.2079, 0.4179, 0.312], ["Nd", 0.7041, 0.6542, 0.4915], ["O", 0.5546, 0.1191, 0.8188], ["Nd", 0.5879, 0.9438, 0.3275], ["O", 0.7861, 0.1979, 0.2388], ["Al", 0.6505, 0.2024, 0.7322], ["Al", 0.6656, 0.6144, 0.7747], ["Al", 0.8919, 0.145, 0.145], ["O", 0.487, 0.2787, 0.2803], ["N", 0.3786, 0.4765, 0.9629], ["O", 0.0668, 0.723, 0.3175], ["O", 0.8586, 0.7856, 0.5398], ["Al", 0.4751, 0.2425, 0.4311], ["O", 0.0675, 0.4855, 0.2492], ["N", 0.5783, 0.5841, 0.6465], ["O", 0.5682, 0.5465, 0.1387], ["Al", 0.3257, 0.543, 0.8313], ["O", 0.7602, 0.8024, 0.2445], ["N", 0.0442, 0.8295, 0.8951], ["O", 0.5631, 0.3262, 0.7203], ["Nd", 0.9283, 0.6514, 0.6924], ["N", 0.3869, 0.6894, 0.8126], ["Al", 0.0764, 0.978, 0.8562], ["N", 0.2589, 0.5107, 0.427], ["O", 0.1432, 0.1438, 0.5797], ["Al", 0.9481, 0.7328, 0.967], ["N", 0.3621, 0.493, 0.6771], ["O", 0.9436, 0.0138, 0.5621], ["O", 0.8686, 0.5525, 0.5466], ["Nd", 0.3716, 0.9786, 0.0405], ["Al", 0.1243, 0.1748, 0.2654], ["Al", 0.5101, 0.9721, 0.8051], ["Al", 0.7734, 0.9016, 0.1304], ["O", 0.7635, 0.991, 0.4106], ["O", 0.6067, 0.3687, 0.9839], ["O", 0.2795, 0.1288, 0.25], ["Nd", 0.9345, 0.8896, 0.3849], ["O", 0.4244, 0.1841, 0.068], ["Al", 0.5115, 0.4347, 0.6278], ["Al", 0.085, 0.6315, 0.1993], ["O", 0.7016, 0.1304, 0.615], ["O", 0.3631, 0.9763, 0.8446], ["Nd", 0.9926, 0.4492, 0.4467], ["Nd", 0.1248, 0.2246, 0.9528], ["O", 0.2702, 0.2217, 0.8111], ["O", 0.1475, 0.9609, 0.7148], ["Nd", 0.2078, 0.7662, 0.7619], ["O", 0.6876, 0.5489, 0.3348], ["Al", 0.2006, 0.2641, 0.504], ["Al", 0.456, 0.8729, 0.5393], ["O", 0.491, 0.9613, 0.655], ["O", 0.5939, 0.8311, 0.4934], ["N", 0.3071, 0.3927, 0.1949], ["O", 0.7462, 0.7482, 0.7664], ["O", 0.5626, 0.122, 0.4132], ["Nd", 0.2408, 0.7201, 0.4242], ["O", 0.3471, 0.2237, 0.5104], ["Al", 0.8423, 0.1078, 0.8784], ["Nd", 0.6334, 0.2009, 0.1193], ["O", 0.1769, 0.5713, 0.8338], ["O", 0.8713, 0.4413, 0.1104], ["Nd", 0.7541, 0.1915, 0.4353], ["O", 0.8122, 0.1674, 0.0152], ["O", 0.2291, 0.6277, 0.1406], ["O", 0.0013, 0.3738, 0.8333], ["Nd", 0.9788, 0.2416, 0.6801], ["Al", 0.2488, 0.9774, 0.335], ["O", 0.4151, 0.7687, 0.0495], ["N", 0.1197, 0.4313, 0.0274], ["Al", 0.3381, 0.7377, 0.1733], ["N", 0.2697, 0.8781, 0.2074], ["Al", 0.23, 0.501, 0.5841], ["O", 0.6505, 0.9928, 0.1352], ["O", 0.4059, 0.6868, 0.2971], ["O", 0.7842, 0.2288, 0.8002], ["O", 0.3794, 0.9395, 0.4243], ["O", 0.1722, 0.0158, 0.9813], ["Al", 0.065, 0.4971, 0.8998], ["Al", 0.0899, 0.0014, 0.5767], ["Al", 0.5309, 0.5018, 0.0034], ["Al", 0.3647, 0.2466, 0.1964], ["O", 0.5929, 0.6144, 0.9138], ["Al", 0.0119, 0.3893, 0.136], ["O", 0.1383, 0.3769, 0.5929], ["Nd", 0.4378, 0.2862, 0.8829], ["O", 0.7786, 0.5193, 0.7704], ["O", 0.8971, 0.9891, 0.1544], ["O", 0.7802, 0.9802, 0.8283], ["Nd", 0.8077, 0.4001, 0.9144], ["Al", 0.2618, 0.4818, 0.0744], ["O", 0.8057, 0.8059, 0.0044], ["N", 0.9937, 0.1093, 0.8458], ["Al", 0.488, 0.7387, 0.9209], ["N", 0.027, 0.2266, 0.1486], ["O", 0.1569, 0.9178, 0.4703]]}, "structure_after_r2scan": {"lattice_angstrom": [[11.503, 0.238, 0.226], [0.238, 11.36, -0.045], [0.226, -0.045, 11.84]], "sites_fractional": [["O", 0.3677, 0.7525, 0.5707], ["O", 0.9106, 0.3028, 0.4936], ["O", 0.9931, 0.711, 0.106], ["Al", 0.433, 0.6503, 0.6638], ["O", 0.5343, 0.3727, 0.486], ["Nd", 0.3041, 0.1129, 0.6897], ["Al", 0.7166, 0.854, 0.8806], ["O", 0.9405, 0.5943, 0.9026], ["Nd", 0.7385, 0.6059, 0.174], ["Nd", 0.0906, 0.8999, 0.1188], ["Nd", 0.4749, 0.4879, 0.3116], ["O", 0.1282, 0.6315, 0.5989], ["N", 0.5585, 0.8724, 0.8944], ["N", 0.1415, 0.2861, 0.364], ["O", 0.0917, 0.0235, 0.2949], ["Nd", 0.7542, 0.9586, 0.614], ["Al", 0.2115, 0.4141, 0.3068], ["Nd", 0.7013, 0.6643, 0.4858], ["O", 0.5784, 0.1141, 0.7826], ["Nd", 0.602, 0.9676, 0.3448], ["O", 0.7796, 0.2013, 0.2434], ["Al", 0.669, 0.2195, 0.728], ["Al", 0.6642, 0.6099, 0.7669], ["Al", 0.8916, 0.1395, 0.1525], ["O", 0.4892, 0.2462, 0.2946], ["N", 0.3809, 0.4657, 0.954], ["O", 0.0625, 0.7202, 0.3204], ["O", 0.8497, 0.7901, 0.54], ["Al", 0.4729, 0.236, 0.4482], ["O", 0.0636, 0.4837, 0.249], ["N", 0.5809, 0.5893, 0.639], ["O", 0.5644, 0.5303, 0.1338], ["Al", 0.3272, 0.5335, 0.8242], ["O", 0.7475, 0.8003, 0.2525], ["N", 0.0436, 0.822, 0.883], ["O", 0.5643, 0.3357, 0.7226], ["Nd", 0.9166, 0.6528, 0.6879], ["N", 0.3804, 0.691, 0.8088], ["Al", 0.0823, 0.9723, 0.8545], ["N", 0.257, 0.5047, 0.4237], ["O", 0.1338, 0.1438, 0.5836], ["Al", 0.9466, 0.7337, 0.9668], ["N", 0.3615, 0.5001, 0.6655], ["O", 0.9511, 0.9953, 0.5762], ["O", 0.8593, 0.5558, 0.5415], ["Nd", 0.3857, 0.9737, 0.048], ["Al", 0.1219, 0.1717, 0.2619], ["Al", 0.5036, 0.9837, 0.8009], ["Al", 0.7703, 0.8976, 0.1376], ["O", 0.7771, 0.0129, 0.417], ["O", 0.6121, 0.3545, 0.9785], ["O", 0.2799, 0.1163, 0.2406], ["Nd", 0.9456, 0.8957, 0.3932], ["O", 0.4401, 0.1744, 0.0749], ["Al", 0.5139, 0.4384, 0.6239], ["Al", 0.0824, 0.632, 0.1983], ["O", 0.7624, 0.1665, 0.6197], ["O", 0.3814, 0.0532, 0.8707], ["Nd", 0.0037, 0.4612, 0.4483], ["Nd", 0.1188, 0.2232, 0.9452], ["O", 0.2678, 0.2578, 0.8167], ["O", 0.1658, 0.9563, 0.715], ["Nd", 0.1958, 0.7504, 0.7472], ["O", 0.6744, 0.5447, 0.3371], ["Al", 0.1906, 0.2612, 0.5026], ["Al", 0.4439, 0.8821, 0.5372], ["O", 0.4468, 0.9589, 0.6658], ["O", 0.5933, 0.8485, 0.5031], ["N", 0.3177, 0.3864, 0.1911], ["O", 0.7404, 0.7474, 0.7681], ["O", 0.5714, 0.1222, 0.472], ["Nd", 0.241, 0.7155, 0.4161], ["O", 0.3395, 0.2264, 0.522], ["Al", 0.8469, 0.1052, 0.8804], ["Nd", 0.6386, 0.2021, 0.1164], ["O", 0.1748, 0.5605, 0.8246], ["O", 0.8659, 0.4486, 0.1103], ["Nd", 0.7483, 0.2251, 0.4348], ["O", 0.8173, 0.1523, 0.0223], ["O", 0.2301, 0.6212, 0.1394], ["O", 0.998, 0.3668, 0.8377], ["Nd", 0.9556, 0.2422, 0.6743], ["Al", 0.2508, 0.974, 0.3302], ["O", 0.421, 0.7586, 0.049], ["N", 0.1188, 0.4288, 0.0267], ["Al", 0.3408, 0.727, 0.1709], ["N", 0.268, 0.8687, 0.2088], ["Al", 0.228, 0.4984, 0.5809], ["O", 0.6423, 0.9934, 0.144], ["O", 0.4045, 0.6747, 0.2939], ["O", 0.7861, 0.2378, 0.818], ["O", 0.3856, 0.9486, 0.4137], ["O", 0.1735, 0.0078, 0.9773], ["Al", 0.064, 0.4918, 0.8979], ["Al", 0.0986, 0.9943, 0.5832], ["Al", 0.5296, 0.4909, 0.9976], ["Al", 0.3713, 0.2339, 0.202], ["O", 0.5916, 0.6056, 0.9072], ["Al", 0.0082, 0.3897, 0.1364], ["O", 0.129, 0.3799, 0.591], ["Nd", 0.4466, 0.2593, 0.8884], ["O", 0.7828, 0.5122, 0.7617], ["O", 0.8971, 0.9792, 0.166], ["O", 0.7823, 0.9796, 0.8276], ["Nd", 0.809, 0.4109, 0.9182], ["Al", 0.2645, 0.4722, 0.0693], ["O", 0.7973, 0.8071, 0.0062], ["N", 0.9991, 0.1082, 0.8357], ["Al", 0.4832, 0.7344, 0.9136], ["N", 0.0257, 0.2231, 0.1484], ["O", 0.1614, 0.9133, 0.4673]]}, "run_times": ["r²SCAN and HSE06 on the channel's crystal in our DFT code (4 atoms): 11 s on 16 vCPUs (Intel Xeon).", "melt, quench and vibrations of the glass with PET-MAD, 6 runs (111 atoms): 2,066 to 3,667 s each on 4 vCPUs (AMD EPYC).", "r²SCAN relaxation of the glass in our DFT code, 6 runs (111 atoms): 195 to 579 s each on 16 vCPUs (AMD EPYC, Intel Xeon).", "levels of the glass in our DFT code, once with HSE06 and twice with dielectric-dependent PBE0, 6 runs (111 atoms): 138 to 622 s each on 16 vCPUs (AMD EPYC, Intel Xeon).", "melt and quench of the insulator on the channel with PET-MAD, 10 runs (294 atoms): 1,301 to 6,378 s each on 16 vCPUs (AMD EPYC).", "r²SCAN relaxation of the stack in our DFT code, 10 runs (384 atoms): 486 to 2,043 s each on 16 vCPUs (AMD EPYC, Intel Xeon)."]}